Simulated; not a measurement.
{"formula": "MgFe(CO3)2", "space_group": "P-1", "property": "surface energy and band edges", "of": {"face": "(1 0 -2)", "termination": "2 O, with MgFeC2O2 at 0.76 Å beneath it as cut"}, "method": {"name": "r²SCAN+U (U = 2.5 eV on Fe) on a slab", "program": "dft", "known_error": "Magnets with a gap are untested, and on ten faces of other crystals ionisation energies were on average 0.8 eV too low in r²SCAN and 0.4 eV off in HSE06, and up to 1.7 and 1.1 too low. No slab in those tests had a U."}, "notes": ["The slab was started in the crystal's magnetic order, and no other was tried at the face.", "The moments are sizes, for each element's outermost atoms, however deep those lie. Each is within a sphere whose radius is about 0.4 of its atom's shortest bond, so a change in that bond at the face changes the value by that alone.", "The cut breaks 5.8 Fe–O (2.13 Å) and 5.8 Mg–O (2.09 Å) bonds per nm², for the two new faces together.", "The slab is bare and stoichiometric. A learned potential (PET-OMat) chose its cut and starting positions, from which r²SCAN+U relaxed it, with its middle held. A reconstruction may have been missed.", "The remaining notes are on the crystal's structure and ground state.", "The crystal's structure is within 0.1 Å of space group R-3.", "In our tests on oxides, the gap in r²SCAN with a U missed measured ones by 0.5 eV on average, and was about as often too wide as too narrow.", "r²SCAN+U can choose the wrong magnetic order, or give one to a crystal that really has none.", "With a U, an order of the d orbitals can distort a crystal far more than it really does."], "caution": "Some of these results are doubtful; see the notes after them.", "structure": {"cell": {"a": 4.648, "b": 4.678, "c": 5.712, "alpha": 90.54, "beta": 113.68, "gamma": 119.73}, "sites": [["Mg", "1a", 0, 0, 0], ["Fe", "1g", 0, 0.5, 0.5], ["C", "2i", 0.496, 0.7484, 0.2454], ["O", "2i", 0.2249, 0.2449, 0.7552], ["O", "2i", 0.2246, 0.4709, 0.2464], ["O", "2i", 0.4863, 0.0179, 0.2447]], "relaxed_in": "r²SCAN+U (U = 2.5 eV on Fe)", "starting_structure": "a calculated one from the Materials Project", "slab": {"atoms": 120, "thickness_A": 16.5, "surface_cell": {"a": 8.75, "b": 8.74, "gamma": 64.7}}}, "values": {"surface_energy_J_per_m2": 0.57, "ionisation_energy_eV": 5.88, "electron_affinity_eV": 2.52, "gap_at_face_eV": 3.35, "tensile_surface_stress_averaged_over_directions_N_per_m": 1.5, "outer_atoms_move_out_from_slab_middle_A": {"O": -0.05}, "moment_within_spheres_of_topmost_atoms_μB": {"Fe": 3.43}, "their_moment_within_spheres_in_the_crystal_μB": {"Fe": 3.51}}, "ground_state": {"method": "r²SCAN+U", "program": "dft", "energy_above_hull_meV_per_atom": 0, "magnetic_order": "antiferromagnetic", "kind_of_order_is_decided_in_this_method": false}, "notes_on_the_results": {"notes": ["Those differ slightly, which adds to the error of any difference between the runs, and can by itself fail a check.", "A calculation of the band edges in HSE06 failed.", "In the slab's middle, the orbitals that have a U started from the crystal's own filling. Near its faces they went on from a thinner slab's, which had started from that too. The free atoms were slightly shaken. Some or all of the outer Fe ions ended in another filling than the crystal's. The outer ions' other fillings weren't searched, and one may lie lower.", "The remaining notes are on the crystal's structure and ground state.", "The crystal's relaxation began in space group R-3 with 10 atoms in the primitive cell, and didn't keep that symmetry.", "The magnetic order is undecided, since the lowest states are too close to rank with confidence.", "The gap depends on the order: in r²SCAN+U and on the same k-points, another state, with a net moment of 4.0 μB per formula unit, has a gap that is 0.20 eV narrower."]}, "run_times": {"this_property": ["The learned potential PET-OMat, first guess at the structure, which DFT may not use (20 atoms): 7 s on 4 vCPUs (Intel Xeon).", "The learned potential PET-OMat, screening and relaxations of candidate slabs, 4 runs: from 94 s (at most 96 atoms, 1 face) to 9.8 min (at most 200 atoms, 2 faces) on 16 vCPUs, summing to 18 min.", "r²SCAN+U relaxation in a fixed cell, 8 runs (spin-polarised): from 49 s (20 atoms, 81 k-points, 6 steps) to 6.7 min (120 atoms, 8 k-points, cell with vacuum, 6 steps) on 16 vCPUs (AMD EPYC), summing to 23 min.", "r²SCAN+U single point, 12 runs (spin-polarised): from 11 s (20 atoms, 81 k-points) to 2.5 min (120 atoms, 10 k-points, cell with vacuum) on 16 vCPUs (AMD EPYC), summing to 14 min.", "r²SCAN+U single point with band energies, 4 runs (spin-polarised): from 10 s (20 atoms, 48 k-points, bands at 1 k-point) to 5.5 min (120 atoms, 10 k-points, bands at 22 k-points, cell with vacuum) on 16 vCPUs (AMD EPYC), summing to 16 min.", "r²SCAN+U single point with band energies (20 atoms, 30 k-points, bands at 1 k-point, spin-polarised): 13 s on 4 vCPUs (AMD EPYC).", "HSE06 single point with band energies (20 atoms, 30 k-points, bands at 3 k-points, spin-polarised): 54 s on 16 vCPUs (AMD EPYC).", "HSE06 single point, with its SCF unconverged, 2 runs (80 atoms, spin-polarised, cell with vacuum): 7.8 min (3 k-points) and 18 min (4 k-points) on 16 vCPUs (AMD EPYC).", "HSE06 single point (80 atoms, 3 k-points, spin-polarised, cell with vacuum): 3.0 h on 16 vCPUs (AMD EPYC).", "HSE06 single point, unfinished, 2 runs (80 atoms, 4 k-points, spin-polarised, cell with vacuum): 5.0 to 6.3 h each on 16 vCPUs (AMD EPYC).", "r²SCAN+U relaxation in a fixed cell, with its SCF unconverged (80 atoms, 4 k-points, spin-polarised, cell with vacuum): 8.1 min on 16 vCPUs (AMD EPYC).", "r²SCAN+U relaxation in a fixed cell (80 atoms, 4 k-points, spin-polarised, cell with vacuum, 8 steps): 44 min on 32 vCPUs (AMD EPYC).", "Together these used 279 vCPU-hours.", "These runs were for 3 cuts of its faces together."]}}